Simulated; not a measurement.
{"formula": "Cu2ZnSiS4", "space_group": "Pc", "property": "point defect", "of": {"defect": "N on S's site", "site": ["S", "2a", 0.1566, 0.175, 0.5034]}, "method": {"name": "r²SCAN supercell at one k-point, searched from several starting structures in PBEsol, corrected for its size, and set against HSE06's band edges", "program": "VASP 6.6.1, with our DFT code for the band edges and the permittivity, and pydefect 0.10.1 for the correction", "known_error": "Twenty-four acceptors' levels were 0.26 eV from measured ones on average, and mostly too deep, and localised holes were up to 0.8 eV too deep; formation energies were 0.5 eV off for Schottky and Frenkel pairs, nearly all in halides, and a like calculation of neutral oxygen vacancies was 0.8 eV off."}, "notes": ["N₂ is taken as no richer than at 1000 K and 1 bar, and all else is at 0 K.", "The remaining notes are on the crystal's structure and ground state.", "r²SCAN puts Cu's and Ag's filled d levels too high, so such a compound's gap is typically 0.6 to 1.1 eV too narrow, and can close."], "caution": "Some of these results are doubtful; see the notes after them.", "structure": {"cell": {"a": 6.112, "b": 6.368, "c": 9.575, "beta": 129.64}, "sites": [["Cu", "2a", 0, 0.1542, 0], ["Cu", "2a", 0.2458, 0.329, 0.7508], ["Zn", "2a", 0.747, 0.3254, 0.2467], ["Si", "2a", 0.5033, 0.1732, 0.499], ["S", "2a", 0.1566, 0.175, 0.5034], ["S", "2a", 0.3762, 0.3297, 0.2586], ["S", "2a", 0.6209, 0.1424, 0.9947], ["S", "2a", 0.8625, 0.3263, 0.7397]], "relaxed_in": "r²SCAN", "starting_structure": "a calculated one from the Materials Project"}, "values": {"host_band_gap_eV": 3.05, "stable_charges": [0, -1], "further_charges_may_be_stable": true, "transition_levels": [{"charges": "0/-1", "above_valence_band_eV": 0.72, "below_conduction_band_eV": 2.34, "kind": "hole localised at the defect"}], "formation_energy_with_fermi_level_at_valence_band_top_eV": {"0": 2.49, "-1": 3.21}, "formation_energy_with_fermi_level_in_mid_gap_eV": 1.68, "growth_for_these_energies": {"favours_the_defect": "most", "chemical_potentials_from_elements_at_0_K_eV": {"N": -1.48, "S": -0.82}, "in_equilibrium_with": ["elemental Cu", "solid ZnS from the Materials Project", "solid Si₃N₄ from the Materials Project", "solid Cu₃SiS₄ from Alexandria"]}, "unpaired_electrons": {"0": 1, "-1": 0}, "capture_of_a_carrier": {"charge_before": 0, "captures": "electron", "zero_phonon_line_eV": 2.34, "relaxation_energy_eV": 0.16, "mean_phonon_energy_meV": 55, "huang_rhys_factor": 2.9, "classical_barrier_to_nonradiative_capture_eV": 7.51, "emission_peak_if_radiative_eV": 2.18, "emission_width_at_300_K_eV": 0.25}}, "ground_state": {"method": "r²SCAN", "program": "our DFT code", "energy_above_hull_meV_per_atom": 0, "magnetic_order": "none"}, "notes_on_the_results": {"notes": ["Charges from +1 to −1 were calculated, in a supercell of 64 atoms whose images lie 11.5 Å apart. There, at one mean-value k-point, away from Γ, VASP relaxed eight defect structures with PBEsol, and then, with r²SCAN, the best at each charge that the defect held. A relaxation stops, often at its first step in the second functional, once it is predicted to gain under 4 meV more in the first or 8 meV in the second, and that gain is counted. One that runs out of steps may have up to 50 meV left. The size correction (after Kumagai and Oba) uses a static permittivity of 8.5 to 9.0 by axis. Of three sites it is on the one that is lowest at a charge of −1, by 0.01 and 0.10 eV in PBEsol. Its other charges were started only there, and on another site its levels may differ. Of the four sites that S has, only three were calculated.", "Aligned by the mean electrostatic potential, HSE06's valence-band top lies 0.75 eV below r²SCAN's, and its conduction-band bottom 0.15 eV above r²SCAN's, whose gap is 2.15 eV with the supercell's settings. Unless it is said below, a deep level stays put while those edges move, so its depth changes by that edge's shift.", "At the level (0/−1) the hole is localised on a pair of Cu that were 2.86 Å apart. Its energy is taken from the orbital that it empties, in the distorted cell with that orbital filled, since r²SCAN would spread it out, and moves with the valence-band top from r²SCAN to HSE06. It isn't known whether the defect can turn positive, since no starting structure put a second hole into the first one's distortion.", "At a charge of −1, it has 1 Si at 1.68 Å, 1 Zn at 1.95 Å and 2 Cu at 2.01 Å, where S had 1 Si at 2.15 Å, 2 Cu at 2.29 Å and 1 Zn at 2.32 Å. At a charge of 0 the defect has the localised hole. It is shared by two Cu, which close from 2.86 to 2.74 Å and hold 37% and 35% of its orbital.", "At a charge of 0 the defect can capture an electron from the conduction-band bottom, which frees 2.34 eV. The atoms then move, by 1.7 amu^½ Å in mass-weighted distance, and give 0.16 eV to phonons, so the emission peaks at 2.18 eV. Of that relaxation, 0.06 eV is the correction for the cell's size, mostly for the ions' polarisation beyond it. The motion and its forces are only those within the cell. By the forces that set off that motion, the phonons' mean energy is 55 meV, and so the Huang–Rhys factor is 2.9. That makes the band 0.22 eV wide at half its height in the cold, and 0.25 eV at 300 K. The two states' parabolas cross 7.5 eV up, which is the classical barrier to capture without light. Any error in HSE06's gap passes into these energies. Stiff modes rule the phonons' mean energy, so the Huang–Rhys factor is a lower bound. In our tests in GaN, this method's emission peaks were 0.15 to 0.9 eV too low.", "Only the nearest neighbours are listed, so longer bonds may be left out. HSE06 often makes so wide a gap too narrow, by a few tenths of an eV or, in the widest, by over 2 eV, so levels may lie further from one edge or both than is given, and one just inside the true gap may be missed. The edges' error also passes into the formation energies of charged states, and of those with a shallow or localised carrier."]}, "run_times": {"this_property": ["Our DFT code, r²SCAN single point (16 atoms, 36 k-points): 18 s on 4 vCPUs (Intel Xeon Platinum 8488C).", "Our DFT code, HSE06 single point with band energies (16 atoms, 36 k-points, bands at 3 k-points): 1.7 min on 16 vCPUs (AMD EPYC).", "Our DFT code, r²SCAN single point with band energies (16 atoms, 64 k-points, bands at 4 k-points): 24 s on 4 vCPUs (AMD EPYC).", "Our DFT code, r²SCAN DFPT Γ-point phonons, permittivity and Born charges with their ground state (16 atoms, 54 k-points, further k-points of its own for the field's response): 7.7 min on 4 vCPUs (Intel Xeon Platinum 8259CL).", "pydefect, finite-size charge corrections, 14 runs: 2 s each on 4 vCPUs (AMD EPYC), summing to 28 s.", "Its runs, timed or not, include those on the perfect crystal, and any on an element, but not those behind its hull of competing phases."]}}